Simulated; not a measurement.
{"formula": "GeS", "space_group": "P4_2/mnm", "property": "band gap under pressure", "method": {"name": "r²SCAN, from cells of slightly less and more volume with the shape and atoms relaxed, at 0 K", "program": "dft", "known_error": "In our tests of r²SCAN on nine mostly stiff crystals without moments, the gap's dE/d ln V was on average 1.0 eV from the measured one and its dE/dP 7 meV per GPa, though a soft crystal's error per GPa can be many times that."}, "caution": "Some of these results are doubtful; see the notes after them.", "structure": {"cell": {"a": 5.537, "c": 5.445}, "sites": [["Ge", "4f", 0.2204, 0.2204, 0], ["S", "4g", 0.2288, 0.7712, 0]], "relaxed_in": "r²SCAN", "starting_structure": "a calculated one from the Alexandria database"}, "values": {"gap_slope_with_pressure_meV_per_GPa": -136, "gap_slope_with_log_volume_eV": 4.0, "least_direct_gap_slope_with_log_volume_eV": 4.0, "hydrostatic_bulk_modulus_GPa": 29.5}, "measured": ["Measured on GeS (alpha-SnS type, Pnma): bulk modulus 40.7 GPa."], "ground_state": {"method": "r²SCAN", "program": "dft", "energy_above_hull_meV_per_atom": 146, "band_gap_eV": 0.21, "magnetic_order": "none"}, "notes_on_the_results": {"notes": ["With 1% less and more volume (steps of 0.01 in ln V), and the shape and atoms relaxed, the pressure changes by +0.31 and −0.28 GPa, which is a bulk modulus of 29.5 GPa. Each 1% of volume changes a by 0.38% and c by 0.23%.", "The r²SCAN gap changes by −40 meV when squeezed and by +40 meV when stretched, so dE/d ln V is 4.00 eV and dE/dP is −135.6 meV per GPa.", "The gap stays direct, so the least direct gap has nearly the same slope.", "A small strain leads to a lower energy, so the structure may be unstable, and these results are for it with its symmetry kept.", "The remaining notes are on the crystal's structure and ground state.", "Another structure of this formula, a measured one (COD 2107064) in space group Pnma, whose strongest bonds, judged by their lengths, form layers, lies 101 meV per atom below the crystal.", "In r²SCAN, a gap as narrow as this crystal's is often half the real one, or less."]}, "run_times": {"this_property": ["r²SCAN relaxation in a fixed cell, 5 runs (8 atoms, 250 k-points): from 11 s (1 step) to 23 s (4 steps) on 4 vCPUs (Intel Xeon), summing to 77 s.", "r²SCAN single point with band energies, 3 runs (8 atoms, 128 k-points): from 13 s (bands at 88 k-points) to 15 s (bands at 98 k-points) on 4 vCPUs (Intel Xeon), summing to 43 s.", "Together these used 8.0 vCPU-minutes."]}}